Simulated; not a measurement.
{"material": "C2/m NbSb₂(001) on P6₃/mmc MnBi(10-10)", "family": "joints between two conductors", "design": {"substrate": "MnBi", "film": "NbSb2", "fit": 1}, "method": "One abrupt interface between two stoichiometric slabs in vacuum, at 0 K, with the film strained to the substrate. Indices are on the axes of each space group's standard setting. Each crystal was relaxed beforehand in r²SCAN+rVV10 in VASP. The learned potential PET-MAD ranked its faces and endings, and with D3 chose the arrangement, and but for magnetic metals and some other magnets set the film's thinning and inner displacements and each slab's far face, which DFT holds as they are. r²SCAN+rVV10 in our DFT code (PAW, 480 eV, dipole correction) relaxed up to 6 Å on each side of the interface, and the same atoms of each slab alone, for up to three pairs of endings. The values are those of the pair with the highest work of separation less the cost of its two cuts, which is the potential's less what the bare slabs gain in DFT.", "check_against_measurements": {"summary": "The works were compared with published values for 30 pairs. The 6 pairs of solid elements, whose values rest on estimated surface energies, were 0.27 J/m² off (root mean square), but the 24 of a metal on a carbide, nitride or boride, mostly measured as liquid drops and then raised by 28% (the median by which the solid metals' calculated surface energies exceed their liquids' measured surface tensions), were 1.3 J/m² too high on average, and their differences hardly beat predicting none (1.15 against 1.26 J/m²). The work functions of 41 faces, nearly all of elements, were 0.31 eV off, and 0.11 eV too low on average. Works between other compounds, and the distance, are unchecked. About a fifth of the library was added after this comparison: most of its magnets, ordered alloys and semimetals, every crystal of over 24 atoms, and those with Pr, Nd or a noble gas.", "properties": {"work of separation": {"bar": "missed, with an error in a change of 1.18 J/m², against a bar of 0.45 and 1.44 for predicting no change", "least_change_taken_as_resolved": "1.45 J/m²"}, "contact potential": {"bar": "missed, with an error in a change of 0.41 eV, against a bar of 0.30 and 0.82 for predicting no change", "least_change_taken_as_resolved": "0.45 eV"}}}, "warnings": ["r²SCAN often makes a magnetic metal's moments too large, as it may MnBi's.", "Nothing tests how far the two crystals would react in time, or whether this interface could be grown. Other faces, endings or oxygen contents can give very different values."], "caution": "Some of these results are doubtful; see the notes after them.", "substrate": {"formula": "MnBi", "space_group": "P6_3/mmc", "lattice_lengths_A": [4.28, 4.28, 5.998], "face": "(10-10)", "cells_in_the_ending": 1, "outer_planes_before_relaxing": "Bi, Mn₂ at 1.2 Å, Bi at 2.5 Å", "on_the_relaxed_bare_face": "each element's outermost atom lies at a depth of 0.0 Å for Bi and 1.3 Å for Mn", "bare_work_function_eV": 4.4}, "film": {"formula": "NbSb2", "space_group": "C2/m", "lattice_lengths_A": [10.262, 3.658, 8.371], "face": "(001)", "cells_in_the_ending": 1, "outer_planes_before_relaxing": "Nb, Sb at 0.6 Å, Sb at 2.2 Å, Nb at 2.8 Å", "on_the_relaxed_bare_face": "each element's outermost atom lies at a depth of 0.0 Å for Sb and 0.1 Å for Nb", "note": "The lattice lengths are the unstrained crystal's, and the bare levels the strained film's.", "bare_work_function_eV": 3.75}, "fit": "4 cells of NbSb₂(001) on 3 of MnBi(10-10), with [010] along [1-21-3], in 77.0 Å² and 96 atoms; the film is strained by +2.0% and +0.6% in the plane and −0.8% along its normal", "values": {"work_of_separation_J_per_m2": 1.49, "shortest_distance_across_A": 2.74, "contact_potential_eV": -0.65}, "standard_errors": {"work_of_separation_J_per_m2": 0.15, "contact_potential_eV": 0.49, "shortest_distance_across_A": 0.04}, "definitions": {"work_of_separation_J_per_m2": "The energy to part the interface into two relaxed slabs, with the film still strained.", "shortest_distance_across_A": "The shortest distance between an atom of the substrate and one of the film.", "contact_potential_eV": "The film's work function less the substrate's, on the bare faces that join.", "standard_errors": "Rough allowances for tied endings, a field in a slab, charge in r²SCAN's bands or a semimetal's gap on the k-mesh. They aren't statistical, and leave out the method's own error."}, "search": ["the learned potential PET-MAD, with D3's dispersion, relaxed 30 placings of 3 pairs of endings, and has a work of separation of 1.63 J/m² for this one", "MnBi ends, before relaxing and in one cell of its face, in Bi, Mn₂ at 1.2 Å, Bi at 2.5 Å", "NbSb₂ ends, before relaxing and in one cell of its face, in Nb, Sb at 0.6 Å, Sb at 2.2 Å, Nb at 2.8 Å", "the potential has no spin, and was given Ti in place of Mn", "in the search, magnetic MnBi kept its bulk's structure throughout"], "other_endings": ["in the same DFT with NbSb₂ ending in Sb, Nb at 2.0 Å, Sb at 2.6 Å, which ranks 0.27 J/m² behind: contact potential +0.33 eV and work of separation 1.20 J/m², with a bare work function of 4.74 eV for NbSb₂ and Sb–Mn nearest across (its joined cell's furthest atom, of Sb, moved 2.96 Å; less sure, for a rearranged joined cell, a rearranged bare slab and the start of a reaction or of mixing)", "in the same DFT with NbSb₂ ending in Sb, Sb at 0.5 Å, Nb at 2.5 Å, which ranks 0.86 J/m² behind: contact potential +0.29 eV and work of separation 0.66 J/m², with a bare work function of 4.69 eV for NbSb₂ and Sb–Mn nearest across (its joined cell's furthest atom, of Sb, moved 2.23 Å; less sure, for a rearranged joined cell and the start of a reaction or of mixing)", "another pair of endings ties with the first, in this ranking or in the potential's alone, so its values could have come first"], "bonding": "shortest distance across 2.74 Å (Nb–Mn, the film's atom first); contacts within 1.17 times their covalent radii and 0.7 Å of both atoms' shortest: Nb–Mn 10.4 per nm² at 2.74–3.40 Å, Nb–Bi 7.8 per nm² at 2.83–3.45 Å, Sb–Mn 5.2 per nm² at 2.88–3.02 Å, Sb–Bi 2.6 per nm² at 3.00–3.27 Å", "magnetism": ["bulk MnBi is ferromagnetic, with 4.0 µB on Mn and 3.9 µB for each formula unit, which came lowest from 6 collinear starts in VASP's r²SCAN before it was relaxed, by 113 meV for each magnetic atom; longer and non-collinear orders weren't tried, and the real crystal's may differ", "in our DFT code's spheres, which differ from VASP's, its magnetic atoms nearest the interface have 3.9 to 4.2 µB on Mn, against 4.2 µB on Mn at the bare face; inside the slab they have 4.1 µB on Mn", "with spins started as in the bulk, the joined cell has 92.2 µB, and its parts 94.3"], "moments_of_the_structures_atoms_bohr_magnetons": [-0.24, 4.21, 4.2, -0.17, -0.17, 4.07, 4.07, -0.17, -0.16, 4.0, 4.05, -0.17, -0.14, 3.86, 3.8, -0.05, -0.24, 4.2, 4.21, -0.17, -0.17, 4.07, 4.07, -0.17, -0.16, 4.02, 4.07, -0.16, -0.17, 4.18, 3.9, -0.06, -0.24, 4.21, 4.21, -0.17, -0.17, 4.07, 4.07, -0.17, -0.16, 4.02, 4.07, -0.15, -0.16, 4.02, 4.02, -0.04, -0.0, -0.0, -0.0, -0.0, -0.0, 0.0, -0.0, -0.01, 0.03, 0.01, 0.01, -0.15, -0.0, -0.0, -0.0, -0.0, -0.0, 0.0, 0.0, -0.0, 0.03, 0.01, 0.01, -0.86, -0.0, -0.0, -0.0, 0.0, -0.0, 0.0, -0.0, -0.01, -0.0, 0.02, 0.02, -0.28, 0.0, -0.0, 0.0, -0.0, -0.0, -0.0, 0.0, -0.01, 0.07, 0.03, 0.02, -0.18], "structure": {"cell_A": [[4.28, 5.998, 0.0], [-8.56, 5.998, 0.0], [0.0, 0.0, 40.96]], "symbols": "Bi Mn Mn Bi Bi Mn Mn Bi Bi Mn Mn Bi Bi Mn Mn Bi Bi Mn Mn Bi Bi Mn Mn Bi Bi Mn Mn Bi Bi Mn Mn Bi Bi Mn Mn Bi Bi Mn Mn Bi Bi Mn Mn Bi Bi Mn Mn Bi Sb Sb Nb Sb Sb Nb Sb Sb Nb Sb Sb Nb Sb Sb Nb Sb Sb Nb Sb Sb Nb Sb Sb Nb Sb Sb Nb Sb Sb Nb Sb Sb Nb Sb Sb Nb Sb Sb Nb Sb Sb Nb Sb Sb Nb Sb Sb Nb", "substrate_atoms": 48, "positions_from_the_learned_potential_A": [[-4.28, 7.5, 6.56], [-2.14, 6.0, 7.79], [-2.14, 9.0, 7.79], [-4.28, 4.5, 9.03], [-2.14, 7.5, 10.27], [-0.0, 6.0, 11.5], [-0.0, 9.0, 11.5], [-2.14, 10.5, 12.74], [-4.28, 7.5, 13.97], [-2.14, 6.0, 15.21], [-2.14, 9.0, 15.21], [-4.28, 4.5, 16.44], [-2.14, 7.5, 17.68], [-4.28, 6.0, 18.91], [-4.28, 9.0, 18.91], [-2.14, 10.5, 20.15], [0.0, 1.5, 6.56], [-6.42, 6.0, 7.79], [2.14, 3.0, 7.79], [-4.28, 10.5, 9.03], [-6.42, 7.5, 10.27], [-4.28, 6.0, 11.5], [-4.28, 9.0, 11.5], [2.14, 4.5, 12.74], [0.0, 1.5, 13.97], [-6.42, 6.0, 15.21], [2.14, 3.0, 15.21], [-4.28, 10.5, 16.44], [-6.42, 7.5, 17.68], [0.0, 0.0, 18.91], [0.0, 3.0, 18.91], [2.14, 4.5, 20.15], [0.0, 7.5, 6.56], [2.14, 6.0, 7.79], [-2.14, 3.0, 7.79], [-0.0, 4.5, 9.03], [-2.14, 1.5, 10.27], [4.28, 6.0, 11.5], [-0.0, 3.0, 11.5], [-2.14, 4.5, 12.74], [0.0, 7.5, 13.97], [2.14, 6.0, 15.21], [-2.14, 3.0, 15.21], [-0.0, 4.5, 16.44], [-2.14, 1.5, 17.68], [0.0, 6.0, 18.91], [-4.28, 3.0, 18.91], [-2.14, 4.5, 20.15], [-2.91, 10.61, 34.4], [2.78, 4.38, 33.73], [-3.9, 11.3, 31.75], [2.22, 7.01, 31.21], [-5.5, 10.17, 29.59], [-2.59, 10.39, 29.01], [2.44, 6.87, 27.04], [-3.85, 11.24, 26.54], [-4.19, 9.23, 24.51], [1.93, 4.94, 23.91], [-3.87, 11.27, 22.56], [2.52, 7.0, 21.76], [0.3, 6.12, 34.4], [-2.57, 5.88, 33.73], [-0.69, 6.8, 31.75], [-3.13, 8.51, 31.21], [-2.29, 5.67, 29.59], [0.62, 5.89, 29.01], [-2.91, 8.37, 27.04], [-0.64, 6.74, 26.54], [-0.89, 4.79, 24.57], [-3.34, 6.52, 24.17], [-0.35, 6.66, 22.12], [-2.99, 7.98, 21.68], [-5.05, 7.61, 34.4], [0.64, 1.38, 33.73], [-6.04, 8.3, 31.75], [0.08, 4.01, 31.21], [-7.64, 7.17, 29.59], [-4.73, 7.39, 29.01], [0.3, 3.87, 27.04], [-5.99, 8.24, 26.54], [-6.27, 6.19, 24.54], [-0.23, 1.92, 24.1], [-5.87, 8.06, 22.38], [0.11, 3.69, 21.9], [-1.84, 3.12, 34.4], [-0.43, 8.88, 33.73], [-2.83, 3.8, 31.75], [-5.27, 5.51, 31.21], [-0.15, 8.67, 29.59], [-1.52, 2.89, 29.01], [-5.05, 5.37, 27.04], [-2.78, 3.74, 26.54], [1.13, 7.62, 24.58], [-1.33, 9.43, 23.9], [-2.68, 3.62, 22.82], [-4.43, 5.63, 21.74]], "relaxed_positions_A": [[-4.28, 7.5, 6.56], [-2.14, 6.0, 7.79], [-2.14, 9.0, 7.79], [-4.28, 4.5, 9.03], [-2.14, 7.5, 10.27], [0.0, 6.0, 11.5], [0.0, 9.0, 11.5], [-2.14, 10.5, 12.74], [-4.28, 7.5, 13.97], [-2.16, 5.98, 15.18], [-2.14, 8.97, 15.18], [-4.29, 4.46, 16.44], [-2.13, 7.37, 17.7], [-4.43, 6.68, 19.73], [-4.25, 9.03, 18.57], [-2.17, 10.46, 19.48], [0.0, 1.5, 6.56], [-6.42, 6.0, 7.79], [2.14, 3.0, 7.79], [-4.28, 10.5, 9.03], [-6.42, 7.5, 10.27], [-4.28, 6.0, 11.5], [-4.28, 9.0, 11.5], [2.14, 4.5, 12.74], [0.0, 1.5, 13.97], [-6.38, 6.0, 15.21], [2.12, 3.03, 15.2], [-4.26, 10.55, 16.28], [-6.47, 7.51, 17.68], [0.58, 0.94, 20.25], [-0.04, 3.16, 18.82], [2.34, 4.49, 19.8], [0.0, 7.5, 6.56], [2.14, 6.0, 7.79], [-2.14, 3.0, 7.79], [0.0, 4.5, 9.03], [-2.14, 1.5, 10.27], [4.28, 6.0, 11.5], [0.0, 3.0, 11.5], [-2.14, 4.5, 12.74], [0.0, 7.5, 13.97], [2.13, 6.04, 15.26], [-2.14, 2.98, 15.24], [-0.02, 4.58, 16.43], [-2.06, 1.41, 17.87], [0.08, 6.06, 19.37], [-4.27, 2.89, 18.85], [-2.36, 4.72, 19.72], [-2.9, 10.34, 34.25], [2.79, 4.11, 33.58], [-3.89, 11.02, 31.6], [2.23, 6.74, 31.05], [-5.49, 9.89, 29.43], [-2.58, 10.12, 28.86], [2.45, 6.59, 26.88], [-3.84, 10.97, 26.39], [-4.18, 8.93, 24.39], [1.92, 4.65, 23.81], [-3.72, 10.89, 22.34], [2.43, 6.61, 21.75], [0.31, 5.84, 34.25], [-2.56, 5.61, 33.58], [-0.68, 6.53, 31.6], [-3.12, 8.24, 31.05], [-2.28, 5.39, 29.43], [0.63, 5.62, 28.86], [-2.9, 8.09, 26.88], [-0.63, 6.47, 26.39], [-0.93, 4.48, 24.39], [-3.37, 6.22, 23.84], [-0.46, 6.42, 22.17], [-2.98, 8.16, 21.6], [-5.04, 7.34, 34.25], [0.65, 1.11, 33.58], [-6.03, 8.02, 31.6], [0.09, 3.74, 31.05], [-7.63, 6.89, 29.43], [-4.72, 7.12, 28.86], [0.31, 3.59, 26.88], [-5.98, 7.97, 26.39], [-6.27, 5.96, 24.38], [-0.19, 1.69, 23.87], [-5.8, 7.82, 22.15], [0.24, 3.55, 21.66], [-1.83, 2.84, 34.25], [-0.42, 8.61, 33.58], [-2.82, 3.53, 31.6], [-5.26, 5.24, 31.05], [-0.14, 8.39, 29.43], [-1.51, 2.62, 28.86], [-5.04, 5.09, 26.88], [-2.77, 3.47, 26.39], [1.17, 7.41, 24.42], [-1.3, 9.15, 23.88], [-2.6, 3.32, 22.35], [-4.96, 5.01, 21.83]], "largest_force_eV_per_A": 0.072}, "notes_on_the_results": {"warnings": ["NbSb₂ has few states at its Fermi level, which its faces, strain or doping can therefore move, and it's calculated without spin–orbit coupling.", "The joined cell has rearranged, moving an atom of Mn in MnBi by 1.7 Å, and another search could end elsewhere."]}, "run_times": ["structure search with the learned potential PET-MAD and D3 (96 atoms): 208 s on 16 vCPUs (AMD EPYC).", "r²SCAN+rVV10 relaxation of a slab in our DFT code, 9 runs (48 to 96 atoms): 58 to 3,704 s each on 16 vCPUs (AMD EPYC, Intel Xeon).", "r²SCAN+rVV10 single point of a slab in our DFT code, 3 runs (96 atoms): 591 to 711 s each on 60 vCPUs (Intel Xeon).", "r²SCAN+rVV10 single point of a slab in our DFT code, 4 runs (48 atoms): 42 to 226 s each on 16 vCPUs (Intel Xeon)."]}